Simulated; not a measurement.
{"subject": "Diffusion of one Mn adatom on Mo(110), with half a layer of O in threefold hollows (2×1)", "series": ["Adatoms on Mo(110), with half a layer of O in threefold hollows (2×1), in which the adatom changes"], "substrate": "The cell has Mo₆₄O₈ and one adatom, in 10.89 × 10.89 Å at 109°, and is 23.3 Å high. The slab was cut from the bulk crystal, with 4 atomic layers. The lowest 2 are held at the bulk's places. Its lattice constants are r²SCAN+rVV10's. The pattern of O is borrowed from W(110). The clean slab was relaxed in each semilocal method, also from one random shake, which found nothing lower by over 0.02 eV.", "method": {"r²SCAN+rVV10": "Plane-wave PAW in the DFT code, with a cutoff of 570 eV (the middle of a smooth one), 3 × 3 k-points centred on Γ, Gaussian smearing of 0.15 eV extrapolated to zero, and a dipole correction. Spin is collinear, with a free moment. Each site and saddle is converged to 0.03 eV/Å on DFT's own forces, and each saddle's DFT curvature along its path is negative or nearly zero, unless a doubt says otherwise. Forces had an SCF tolerance of 1e-6 eV an atom, which is looser than the default. Each energy had the default, and the program's search for lower electronic states.", "rev-vdW-DF2": "Converged in the same way in the same cell, with a cutoff of 510 eV. Its points began at r²SCAN+rVV10's, and it had no search of its own for other sites or paths.", "RPBE": "Converged in the same way in the same cell, with a cutoff of 510 eV. r²SCAN+rVV10's points didn't give its barriers, so it had a search of its own, from those paths.", "search": "The learned potential PET-MAD-S v1.6.0, corrected to this case's 96 r²SCAN+rVV10 points, proposed the structures. From 18 unlike places it found 5 sites and traced 11 paths between sites. Exchange with the surface's atoms isn't covered. Every energy here is DFT's, but which sites a saddle joins, and the stability of each point in other directions, rest on that corrected potential.", "left_out": "The energies have no zero-point or thermal part, and no spin–orbit coupling. The cell is neutral, and the surface has no defects but those named."}, "known_errors": ["Against 87 measured barriers on flat faces, mostly of metals, r²SCAN+rVV10's median error is 26% (0.08 eV), more often too high than too low, which misses our mark of 20%. Between cases that share an adatom or a substrate and differ by over 0.1 eV, it has the right order in 169 of 186 pairs, with a mean error of 47% of the mean difference. The measurements have errors too, and those of different laboratories sometimes differ severalfold. Only 9 of them aren't on metals (Ge(001), Si(001), TiO2(110), graphene), and there the median error is 31% (0.09 eV), or 26% in PBEsol.", "Against 26 measured adsorption energies of metal atoms, nearly all on metals, r²SCAN+rVV10's median error is 26% (0.53 eV; always guessing the measured median gives 15%), and it binds too strongly in 21. That misses our mark of 10%.", "A harder search from other starts, begun on another potential, was made for 19 random cases of this sort (4 slower ones, on the less symmetric faces above all, had not ended, and may do worse). It changed 1 of 18 barriers by over 0.03 eV (+0.12 eV), and 3 more had a value in only one of the searches. Rearranged structures are only met by chance, and it met one over 0.1 eV below the usual search's lowest in 4 of those cases. In one its lowest site was 0.1 eV (3%) lower.", "Thicker or wider slabs of this sort weren't tried with an adatom."], "meanings": "An adsorption energy is from the clean slab and the free atom, and is negative where the atom binds. A barrier for hopping is the highest saddle on the lowest route that was found from the adatom's lowest site to a copy of it, less that site's energy. A structure counts as rearranged, and not as a site, if an atom of the slab has left its place, or if the adatom lies over 2 Å below where it would touch the slab from above (by covalent radii).", "doubts": ["Some of these results are doubtful; see the notes after them."], "energies_eV": {"barrier for hopping, in the easiest direction": {"r²SCAN+rVV10": 0.427, "rev-vdW-DF2": 0.326, "RPBE": 0.248}, "barrier for hopping, in any other direction": {"r²SCAN+rVV10": 0.501, "rev-vdW-DF2": 0.633, "RPBE": 0.665}, "adsorption energy": {"r²SCAN+rVV10": -2.735, "rev-vdW-DF2": -2.618, "RPBE": -2.079}}, "agreement_between_methods": ["The barrier for hopping spans 0.179 eV among these 3 methods, or 54% of their mean size.", "The adsorption energy spans 0.656 eV among these 3 methods, or 26% of their mean size.", "They agree on the sign of each energy that more than one of them gives."], "rates_per_second": {"about": "At 25, 100, 250 and 400 °C, for crossing one copy of that saddle from the site that its barrier counts from, by transition-state theory with no tunnelling or recrossing. Every method takes r²SCAN+rVV10's prefactors, which treat the adatom alone, on a held slab, as a quantum harmonic oscillator. The prefactors haven't been checked against measurements, and an error of 0.1 eV in a barrier changes a rate 49-fold at 25 °C and 5.6-fold at 400 °C.", "hopping, in the easiest direction": {"prefactor": "2.7e12, 2.7e12, 2.7e12, 2.7e12 (from vibrations of 3.3, 4.8 and 5.7 THz at the site, and 4.7 and 7.0 THz across the saddle)", "r²SCAN+rVV10": "1.6e5, 4.6e6, 2.1e8, 1.7e9", "rev-vdW-DF2": "8.4e6, 1.1e8, 2.0e9, 9.9e9", "RPBE": "1.7e8, 1.2e9, 1.1e10, 3.8e10", "fastest_over_slowest": "1.1e3, 2.6e2, 53, 22"}, "hopping, in any other direction": {"prefactor": "4.0e12, 3.9e12, 3.9e12, 3.9e12 (from vibrations of 3.3, 4.8 and 5.7 THz at the site, and 4.2 and 5.5 THz across the saddle)", "r²SCAN+rVV10": "1.3e4, 6.7e5, 5.8e7, 6.9e8", "rev-vdW-DF2": "7.9e1, 1.1e4, 3.1e6, 7.1e7", "RPBE": "2.3e1, 4.1e3, 1.5e6, 4.1e7", "fastest_over_slowest": "5.9e2, 1.6e2, 38, 17"}}, "routes_in_r²SCAN+rVV10": {"barrier for hopping, in the easiest direction": "On the corrected potential the route has 1 move, of 2.7 Å, and advances by (0.9, -2.6) Å.", "barrier for hopping, in any other direction": "On the corrected potential the route has 2 moves, of 3.4 and 2.0 Å, and advances by (4.5, 2.6) Å."}, "sites_and_saddles_in_r²SCAN+rVV10": {"lowest site": {"nearest_neighbours_A": "1 O at 2.02, 1 O at 2.07, 1 Mo at 2.62, 1 Mo at 2.77, 1 Mo at 3.11", "height_over_the_clean_slab's_outermost_atom_A": 1.05, "most_displaced_atom_of_the_slab": "O, by 0.17 Å", "adatom's_Bader_charge_e": 0.86, "adatom's_Hirshfeld_moment_muB": 4.57, "cell's_moment_muB": 4.31, "change_in_the_work_function_eV": -0.76, "atoms_around_the_adatom_A": "Mn 0.00 0.00 0.00; O 1.61 -0.82 -0.91; O 0.70 1.72 -0.91; Mo -0.82 0.98 -2.29; Mo 0.11 -1.65 -2.22; Mo 2.07 0.82 -2.18; Mo -2.47 -1.75 -2.14; Mo 2.98 -1.74 -2.14; Mo -3.38 0.83 -2.16; O -3.91 -0.81 -1.04; Mo 1.14 3.36 -2.16"}, "saddle of the hop in the easiest direction": {"energy_over_the_lowest_site_eV": 0.427, "nearest_neighbours_A": "1 O at 1.89, 1 Mo at 2.52", "height_over_the_clean_slab's_outermost_atom_A": 1.01, "most_displaced_atom_of_the_slab": "O, by 1.10 Å, with its neighbours 1 Mn at 1.89, 1 Mo at 2.05, 1 Mo at 2.09 Å", "adatom's_Bader_charge_e": 0.79, "adatom's_Hirshfeld_moment_muB": 4.5, "cell's_moment_muB": 4.22, "change_in_the_work_function_eV": -0.56, "adatom's_rough_share_of_the_motion_along_the_path": 0.97, "atoms_around_the_adatom_A": "Mn 0.00 0.00 0.00; O 1.62 0.82 -0.51; Mo -0.80 -0.42 -2.35; O 1.64 -2.05 -0.92; Mo 2.19 -0.40 -2.05; O -0.18 3.05 -0.97; Mo 1.26 2.10 -2.12; Mo -1.56 2.14 -2.15; Mo 0.22 -2.87 -2.13; Mo -3.34 -0.49 -2.13"}, "saddle of the hop in another direction": {"energy_over_the_lowest_site_eV": 0.501, "nearest_neighbours_A": "2 O at 2.06, 1 Mo at 2.94", "height_over_the_clean_slab's_outermost_atom_A": 1.67, "most_displaced_atom_of_the_slab": "O, by 0.14 Å", "adatom's_Bader_charge_e": 0.83, "adatom's_Hirshfeld_moment_muB": 5.47, "cell's_moment_muB": 5.4, "change_in_the_work_function_eV": -0.43, "adatom's_rough_share_of_the_motion_along_the_path": 0.99, "atoms_around_the_adatom_A": "Mn 0.00 0.00 0.00; O -0.63 1.20 -1.55; O 0.25 -1.32 -1.56; Mo 0.76 0.32 -2.83; Mo -2.10 0.44 -2.87; Mo -1.19 -2.13 -2.85; Mo 1.67 -2.25 -2.77; Mo -0.16 2.87 -2.78"}, "other site 1": {"energy_over_the_lowest_site_eV": 0.067, "nearest_neighbours_A": "1 O at 2.06, 1 Mo at 2.65, 1 Mo at 2.75, 1 Mo at 2.80", "height_over_the_clean_slab's_outermost_atom_A": 0.98, "most_displaced_atom_of_the_slab": "O, by 0.18 Å", "adatom's_Bader_charge_e": 0.65, "adatom's_Hirshfeld_moment_muB": 4.59, "cell's_moment_muB": 4.22, "change_in_the_work_function_eV": -0.65, "atoms_around_the_adatom_A": "Mn 0.00 0.00 0.00; O -1.82 -0.48 -0.84; Mo -0.53 -1.45 -2.15; Mo 1.19 1.28 -2.12; Mo -1.41 1.19 -2.10; Mo 2.08 -1.25 -2.07; O -1.05 -3.07 -0.98; O 2.66 2.13 -0.95; O -2.83 2.12 -0.96; O 3.57 -0.45 -0.95; Mo -3.33 -1.23 -2.15"}}, "in_the_other_searches": {"RPBE": {"lowest site": {"nearest_neighbours_A": "1 O at 2.09, 1 Mo at 2.62, 1 Mo at 2.72, 1 Mo at 2.79, 1 Mo at 3.13", "size_of_the_adatom's_moment_muB": 4.21}, "saddle of the easiest hop": {"nearest_neighbours_A": "1 O at 1.88, 1 Mo at 2.50, 1 O at 2.73, 1 Mo at 2.99", "size_of_the_adatom's_moment_muB": 4.14}}}, "clean_surface": {"work_function_eV": {"r²SCAN+rVV10": 5.16, "rev-vdW-DF2": 5.37, "RPBE": 5.03}, "top_layer's_d_band_centre_from_the_Fermi_level_eV": {"r²SCAN+rVV10": {"Mo": -0.33}}}, "free_atom": {"moment_muB": {"r²SCAN+rVV10": 5.0, "rev-vdW-DF2": 5.0, "RPBE": 5.0}}, "notes_on_the_results": {"doubts": ["The search met a structure in which the atom has gone beneath the surface, or displaced or reacted with its atoms, and which is 0.03 eV lower in RPBE. So any barriers are those of a metastable adatom, and the barrier to that structure, which wasn't calculated, may be lower."]}, "run_times": ["r²SCAN+rVV10 relaxation of a clean slab (72 atoms): 1,120 s on 16 vCPUs (AMD EPYC).", "search for sites and paths on the learned potential PET-MAD-S v1.6.0 (73 atoms): 443 s on 8 vCPUs (Intel Xeon).", "r²SCAN+rVV10 single points that steer the search in the DFT code, 23 runs (73 atoms): 18 to 29 s each on one H100.", "search for sites and paths on the learned potential PET-MAD-S v1.6.0, corrected to the DFT points so far, 2 runs (73 atoms): 297 to 377 s each on 16 vCPUs (Intel Xeon).", "search for sites and paths on the learned potential PET-MAD-S v1.6.0, corrected to the DFT points so far, 7 runs (73 atoms): 189 to 738 s each on 8 vCPUs (AMD EPYC, Intel Xeon).", "r²SCAN+rVV10 points that settle a minimum, and its search for lower states, in the DFT code, 3 runs (73 atoms): 69 to 71 s each on one H100.", "r²SCAN+rVV10 points that settle a saddle, and its search for lower states, in the DFT code, 7 runs (73 atoms): 59 to 98 s each on one H100.", "r²SCAN+rVV10 single point of a clean slab, with the search for lower states, in the DFT code (72 atoms): 972 s on 16 vCPUs (AMD EPYC).", "r²SCAN+rVV10 states of a free atom in the DFT code (1 atoms): 38 s on 8 vCPUs (AMD EPYC).", "r²SCAN+rVV10 single points for the adatom's vibrations in the DFT code, 3 runs (73 atoms): 42 to 50 s each on one H100.", "rev-vdW-DF2 relaxation of a clean slab, 2 runs (72 atoms): 62 to 429 s each on 16 vCPUs (AMD EPYC, Intel Xeon).", "rev-vdW-DF2 single point of a clean slab, with the search for lower states, in the DFT code (72 atoms): 368 s on 16 vCPUs (Intel Xeon).", "rev-vdW-DF2 states of a free atom in the DFT code (1 atoms): 78 s on 8 vCPUs (Intel Xeon).", "rev-vdW-DF2 points that settle a saddle, and its search for lower states, in the DFT code, 4 runs (73 atoms): 59 to 66 s each on one H100.", "rev-vdW-DF2 points that settle a minimum, and its search for lower states, in the DFT code, 2 runs (73 atoms): 61 to 82 s each on one H100.", "RPBE relaxation of a clean slab, 2 runs (72 atoms): 64 to 455 s each on 16 vCPUs (AMD EPYC, Intel Xeon).", "RPBE single point of a clean slab, with the search for lower states, in the DFT code (72 atoms): 380 s on 16 vCPUs (Intel Xeon).", "RPBE states of a free atom in the DFT code (1 atoms): 37 s on 8 vCPUs (Intel Xeon).", "RPBE points that settle a saddle, and its search for lower states, in the DFT code, 5 runs (73 atoms): 56 to 75 s each on one H100.", "RPBE points that settle a minimum, and its search for lower states, in the DFT code, 5 runs (73 atoms): 40 to 71 s each on one H100.", "RPBE single points that steer the search in the DFT code, 6 runs (73 atoms): 14 to 19 s each on one H100."]}